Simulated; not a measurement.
{"formula": "YZrZn", "space_group": "P4/nmm", "property": "magnetic ground state among collinear orders", "method": {"name": "r²SCAN", "program": "dft", "known_error": "On metals with no moment on V to Ni or in an f shell in our tests, it told rightly whether a magnet has a net moment or is an antiferromagnet in 4 of 7, gave moments to 7 of 18 that have no magnetic order, and made weak magnets' moments several times too large. Its competing phases and elements may have used any of our builds. Put on one zero, their energies agreed within 0.13 meV per atom in nine of ten, but about one magnetic run in fifty ended in another state."}, "structure": {"origin_choice": 2, "cell": {"a": 4.449, "c": 7.188}, "sites": [["Y", "2c", 0.25, 0.25, 0.3549], ["Zr", "2a", 0.75, 0.25, 0], ["Zn", "2c", 0.25, 0.25, 0.7567]], "relaxed_in": "r²SCAN", "starting_structure": "a calculated one from the Alexandria database"}, "values": {"magnetic_order": "none", "kind_of_order_is_decided_in_this_method": true, "net_moment_μB_per_formula_unit": 0.0}, "ground_state": {"method": "r²SCAN", "program": "dft", "energy_above_hull_meV_per_atom": 79}, "notes_on_the_results": {"notes": ["No lower state came from starting with parallel or opposed spins."]}}